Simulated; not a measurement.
{"formula": "TaNi2Te2", "space_group": "Pnma", "property": "optical response and colour of a metal", "method": {"name": "r²SCAN+rVV10", "program": "dft", "known_error": "In our tests on 21 metals, its reflectance near 633 nm missed the measured one by 4 percentage points in the median, but by 19 to 28 in copper, TiN and AuAl₂, and in an earlier test by 38 in VN."}, "notes": ["The spectrum is that of independent particles, without local fields or spin–orbit coupling. The free electrons' damping isn't calculated, but taken as 0.1 eV. The transitions between bands are smeared by 0.1 eV, and their lifetimes, which would smooth peaks and dips, are left out.", "A reflectance is a flat surface's at normal incidence, and the colour is that of its mirror reflection in daylight. They and ε are means over polarisations. The film is free-standing and has that mean ε, and the sunlight is AM1.5G. The sphere is far smaller than the wavelength, and a value for a range is a mean over photon energy. The dip is the lowest clear local minimum from 390 to 750 nm, and its place is only rough.", "Local fields would change ε most for light polarised perpendicular to its layers.", "The lowest plasmon is taken as the first energy at which ε₁ rises through zero with an ε₂ under 2, or under 5 if that zero is sharp. The strongest peak of energy loss can lie far higher. Over 8 eV ε₁ often grazes zero, so the plasmon can be many eV wide, and another zero could have counted. Its energy hasn't been tested against measurement."], "values": {"unscreened_plasma_energy_of_free_electrons_eV": 2.83, "least_unscreened_plasma_energy_over_polarisations_eV": 0.55, "polarisation_of_plasmon_and_onset": "along b", "lowest_plasmon_eV": 18.7, "interband_onset_eV": null, "reflectance_percent": {"450 nm": 44, "550 nm": 46, "633 nm": 49, "650 nm": 49}, "permittivity_at_633_nm": {"ε1": 6.0, "ε2": 16}, "dip_in_reflectance": {"wavelength_nm": 470, "reflectance_percent": 42}, "interband_ε2": {"0.5 eV": 8.1, "0.75 eV": 8.0, "1 eV": 13, "1.25 eV": 20, "1.5 eV": 20, "2 eV": 15, "3 eV": 15, "5 eV": 8.6}, "colour_CIELAB": {"L*": 74, "a*": 1, "b*": 2, "C*": 2}, "sunlight_absorbed_by_an_opaque_piece_percent": 53, "daylight_through_a_10_nm_film_percent": 28, "width_of_hyperbolic_range_eV": 0.07, "absorption_of_a_small_sphere_in_water_um2_per_um3": {"400 to 700 nm": 11, "700 to 1350 nm": 3.4}, "mean_interband_ε2_from_800_to_2500_nm": 14}, "structure": {"cell": {"a": 6.403, "b": 3.565, "c": 17.32}, "sites": [["Ni", "4c", 0.0997, 0.25, 0.1851], ["Ni", "4c", 0.2098, 0.25, 0.3166], ["Ta", "4c", 0.0963, 0.25, 0.7239], ["Te", "4c", 0.0928, 0.25, 0.8917], ["Te", "4c", 0.4034, 0.25, 0.0938]], "relaxed_in": "r²SCAN+rVV10", "starting_structure": "a measured one from the Crystallography Open Database"}, "ground_state": {"method": "r²SCAN+rVV10", "program": "dft", "energy_above_hull_meV_per_atom": 3, "magnetic_order": "none"}, "notes_on_the_results": {"notes": ["The free electrons' plasma energy is 2.83 eV (3.2 along a, 3.7 along b and 0.5 along c). The plasmon is given for light polarised along b, where the crystal conducts best. That polarisation's ε₁ first rises through zero at 0.69 eV, but with an ε₂ of 12 that is too damped to count as a plasmon. The lowest zero that is sharp, or has little loss, is the plasmon at 18.70 eV.", "Up to 8 eV, the mean ε₂ of the transitions between bands has a local peak of 21 at 1.6 eV. For light polarised along b, the ε₂ of the transitions between bands is already over 1 at 0.3 eV, the lowest energy that is looked at, so no onset is given. A clear window, in which it stays under 1 just above the plasmon, is looked for only where the plasmon lies under 5 eV.", "At 633 nm, by axis, ε is 6.8 + 17i along a, −5.4 + 21i along b and 17 + 9.8i along c. Depending on the polarisation, it reflects 46% along a, 60% along b and 41% along c, a contrast of 19 points.", "The absorption of a small sphere of it in water has no strong, clear peak between 0.5 and 5 eV, but rises to 52 μm² per μm³ by 5 eV. The sphere's plasmon needs ε₁ near −3.5 and a small ε₂.", "From 0.51 eV to 0.58 eV the crystal is hyperbolic: ε₁ is negative for one polarisation and positive for another, and in both larger in size than ε₂. The loss matters least at 0.53 eV, where ε is −11 + 19i along a, −23 + 14i along b and 7.6 + 4.7i along c. Its lower end is set by the positive ε₁, and just beyond it ε is 6.3 + 6.7i along c. Its upper end is set by the negative ε₁, and just beyond it ε is −12 + 13i along b."]}, "run_times": {"this_property": ["r²SCAN+rVV10 single point with independent-particle optics (20 atoms, 160 k-points, 174 empty bands): 2.2 h on 16 vCPUs (AMD EPYC)."]}}